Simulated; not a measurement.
{"formula": "Pr4Mn2As5", "space_group": "P-3m1", "property": "Bader charges", "method": {"name": "r²SCAN, with Bader's analysis of the density", "program": "our DFT code", "known_error": "In our tests on ten compounds of lanthanides with 4f in the core, our DFT code's charge on the lanthanide was 0.03 to 0.08 e higher than VASP's, and no other element's differed by more."}, "notes": ["Sites are numbered by element in the order of the structure's list, and are given only where an element's atoms differ by 0.05 e or more.", "A Bader charge is not an oxidation state: in a salt it's usually smaller, and in an alloy it also counts how the atoms share the space.", "Our own script averages the atoms' charges, and gives any maximum of the density on a bond between two like atoms of a non-metal or metalloid to those atoms.", "Electrons between the atoms, as in an electride, count as an atom's unless the density has a maximum there.", "The remaining notes are on the crystal's structure and ground state.", "Pr is calculated as trivalent, with its 4f electrons held in the core, so their moment and levels are left out. Its PAW file is pslibrary's, regenerated with an added f projector that was set by agreement with VASP.", "r²SCAN can give a metal moments that are too large, or that the real one lacks, and can choose the wrong order."], "values": {"mean_charges_e": {"Pr": 1.66, "Mn": 0.82, "As": -1.65}, "charges_of_unlike_sites_e": {"As1": -1.72, "As2": -1.54, "As3": -1.73}, "mean_basin_volumes_Å3": {"Pr": 21.5, "Mn": 15.0, "As": 32.6}}, "structure": {"cell": {"a": 4.282, "c": 17.558}, "sites": [["Pr", "2c", 0, 0, 0.2965], ["Pr", "2d", "1/3", "2/3", 0.099], ["Mn", "2d", "1/3", "2/3", 0.5489], ["As", "1a", 0, 0, 0], ["As", "2d", "1/3", "2/3", 0.4057], ["As", "2d", "1/3", "2/3", 0.7987]], "relaxed_in": "r²SCAN", "starting_structure": "a calculated one from the Materials Project"}, "ground_state": {"method": "r²SCAN", "program": "our DFT code", "energy_above_hull_meV_per_atom": 0, "magnetic_order_without_4f_moments": "antiferromagnetic"}, "run_times": {"this_property": ["Our DFT code, r²SCAN single point with Bader charges (11 atoms, 432 k-points, spin-polarised): 41 s on 16 vCPUs (AMD EPYC)."]}}